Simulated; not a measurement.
{"formula": "VCoRuIr", "space_group": "Pmmm", "property": "Mössbauer parameters", "of": {"nucleus": "193Ir"}, "method": {"name": "r²SCAN", "program": "dft", "known_error": "These runs use the DFT code's usual PAW data, as the ground state did."}, "notes": ["The hyperfine field rests on the calculated magnetic order, leaves out its orbital and dipolar parts, which can be as large, and isn't given as a value. It has hardly been tested at this nucleus, and may be several times off.", "Spin–orbit coupling is left out, which can move the gradients at and beside Ir. In our tests it moved some heavy elements' by next to nothing, and Bi's in Bi₂Se₃ by over half.", "The gradients are those of the magnetic state, whose order, uneven filling of the orbitals or slight distortion can give a site a gradient or an asymmetry that the structure's symmetry forbids.", "The remaining notes are on the crystal's structure and ground state.", "r²SCAN puts the magnetic metals Cr, Fe and Co too low in energy beside many of their compounds, so one that has been made can seem unstable, most of all where that element is among its competing phases.", "r²SCAN can give a metal moments that are too large, or that the real one lacks, and can choose the wrong order."], "structure": {"cell": {"a": 3.596, "b": 3.762, "c": 3.779}, "sites": [["V", "1a", 0, 0, 0], ["Co", "1g", 0, 0.5, 0.5], ["Ru", "1f", 0.5, 0.5, 0], ["Ir", "1d", 0.5, 0, 0.5]], "relaxed_in": "r²SCAN", "starting_structure": "a calculated one from the Alexandria database"}, "values": {"sites": {"Ir": {"isomer_shift_mm_per_s": 1.53, "quadrupole_splitting_mm_per_s": 1.48, "Vzz_1e21_V_per_m2": 9.24, "asymmetry": 0.5, "Vzz_axis": "along a", "contact_hyperfine_field_T": null}}}, "ground_state": {"method": "r²SCAN", "program": "dft", "energy_above_hull_meV_per_atom": 67, "magnetic_order": "antiferromagnetic"}, "notes_on_the_results": {"notes": ["The parameters are for atoms at rest. Velocities are for the γ ray of 73 keV. The splitting has the sign of eQVzz, for the ground level's tabulated quadrupole moment Q of +751 mb (Stone, IAEA, INDC(NDS)-0833, 2021).", "At Ir the calculation gives a contact hyperfine field of zero.", "By Löwdin's projections in the DFT code, Ir's d orbitals hold 7.93 electrons, and dxy + dx²−y² − (dxz + dyz)/2 − dz² is −0.06, with z along the axis of Vzz. These counts move charge from anions to cations, so they compare only between sites with like neighbours, and to about 0.03 electron. A positive imbalance makes Vzz more positive, but uneven p orbitals, which aren't counted, often outweigh it.", "The isomer shift is against Ir metal, from the density at the nucleus by a straight line that is fitted to the measured shifts of 7 sites. So few sites make the known error itself unsure, and five of them are complex ions, which we calculated in salts of our own choice."]}, "run_times": {"this_property": ["r²SCAN single point with electric field gradients (8 atoms, 3,840 k-points, spin-polarised): 2.8 min on 16 vCPUs (Intel Xeon).", "r²SCAN single point with electric field gradients on a coarser k-mesh as a check (8 atoms, 1,728 k-points, spin-polarised): 92 s on 16 vCPUs (Intel Xeon).", "r²SCAN single point (8 atoms, 2,156 k-points, spin-polarised): 57 s on 16 vCPUs (AMD EPYC).", "Together these used 84 vCPU-minutes."]}}